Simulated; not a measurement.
{"formula": "Sc3FeAl3Ge2", "space_group": "P-62m", "property": "electric field gradients and quadrupole couplings", "method": {"name": "r²SCAN", "program": "dft", "known_error": "In our tests on 74 crystals, none a known magnet or with a U, 83 quadrupole couplings lay typically 10% from the measured ones, but small ones can be far off, and in four salts with nearly degenerate d orbitals Fe's Mössbauer splittings were mostly 1.6 to 3 times too large."}, "notes": ["The gradients are for atoms at rest. Vzz is the tensor's principal value of largest size. A coupling is the size of eQVzz/h, for the isotope's tabulated quadrupole moment Q (Stone, IAEA, INDC(NDS)-0833, 2021).", "The gradients are those of the magnetic state, whose order, uneven filling of the orbitals or slight distortion can give a site a gradient or an asymmetry that the structure's symmetry forbids. Where it makes a site's atoms differ, the largest is given. An NQR line leaves out the hyperfine field of that order, which would split it.", "The remaining notes are on the crystal's structure and ground state.", "r²SCAN can give a metal moments that are too large, or that the real one lacks, and can choose the wrong order."], "caution": "Some of these results are doubtful; see the notes after them.", "values": {"sites": {"Sc": {"Vzz_1e21_V_per_m2": 1.14, "asymmetry": 0.95, "isotope": "45Sc", "quadrupole_coupling_size_MHz": 6.09, "highest_NQR_line_MHz": 1.18}, "Fe": {"Vzz_1e21_V_per_m2": -1.05, "asymmetry": 0.0}, "Al": {"Vzz_1e21_V_per_m2": -2.58, "asymmetry": 0.36, "Vzz_axis": "along c", "isotope": "27Al", "quadrupole_coupling_size_MHz": 9.16, "highest_NQR_line_MHz": 2.68}, "Ge": {"Vzz_1e21_V_per_m2": -4.98, "asymmetry": 0.0, "isotope": "73Ge", "quadrupole_coupling_size_MHz": 23.6, "highest_NQR_line_MHz": 3.93}}}, "structure": {"cell": {"a": 6.652, "c": 3.991}, "sites": [["Sc", "3f", 0.408, 0, 0], ["Fe", "1a", 0, 0, 0], ["Al", "3g", 0.7685, 0, 0.5], ["Ge", "2d", "1/3", "2/3", 0.5]], "relaxed_in": "r²SCAN", "starting_structure": "a calculated one from the Open Quantum Materials Database"}, "ground_state": {"method": "r²SCAN", "program": "dft", "energy_above_hull_meV_per_atom": 0, "magnetic_order": "antiferromagnetic"}, "notes_on_the_results": {"notes": ["By Löwdin's projections, Al's p orbital along the axis of Vzz holds 0.99 electrons, and the two across it 0.71 each on average. These counts move charge from anions to cations, so they compare only between sites with like neighbours, and to about 0.03 electron. In our tests such counts followed large changes of a gradient, but not always those of about 10%.", "At Sc, Fe and Ge, a coarser mesh of k-points may change the gradient by up to a quarter, or by 0.04 × 10²¹ V/m² where it is small.", "Where the asymmetry is near 1, Vzz's sign and axis say little."]}, "run_times": {"this_property": ["r²SCAN single point with electric field gradients, 2 runs (18 atoms, spin-polarised): 32 s (448 k-points) and 57 s (800 k-points) on 16 vCPUs (AMD EPYC).", "r²SCAN single point (18 atoms, 448 k-points, spin-polarised): 36 s on 16 vCPUs (AMD EPYC).", "Together these used 33 vCPU-minutes."]}}